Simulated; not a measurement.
{"formula": "CaMnTeO6", "space_group": "P-31c", "property": "magnetocrystalline anisotropy and orbital moments", "method": {"name": "r²SCAN with spin–orbit coupling, in the projected form, by second variation", "program": "dft", "known_error": "On insulators with first-row d³ or high-spin d⁵ ions in our tests, it missed the measured anisotropy by up to 0.35 meV per magnetic atom. On eight of those in the DFT code, second variation missed by up to 0.13 meV, which was half of that crystal's measured value, and gave the wrong sign for one with a tiny anisotropy. r²SCAN has no unique form for spins that can tilt. On 60 random magnets with small cells, in the DFT code but with older PAW data and coarser k-meshes, the spin–orbit part in its multicollinear form, which we trust less, differed from the projected form's by a median of 21%, and had the other sign for 6. In the projected form, second variation came within 10% of self-consistent runs for 56 of the 58 of those that had both."}, "notes": ["These values belong to the calculated collinear order, which may well not be the real one, and another order would have others.", "Spin–orbit coupling is added to the collinear state by second variation. In r²SCAN the spin moments within atomic spheres are Mn ±2.50 μB. This calculation leaves out the U, so its moments and gap differ from the ground state's. Without spin–orbit coupling, and on a rough k-mesh, the gap is about 2.9 eV.", "The anisotropy is for 0 K, and includes the dipolar energy. We haven't tested the orbital moments against measurements.", "The remaining notes are on the crystal's structure and ground state.", "In our tests on oxides, the gap in r²SCAN with a U missed measured ones by 0.5 eV on average, and was about as often too wide as too narrow.", "r²SCAN+U can choose the wrong magnetic order, or give one to a crystal that really has none."], "structure": {"cell": {"a": 5.051, "c": 10.109}, "sites": [["Ca", "2b", 0, 0, 0], ["Mn", "2c", "1/3", "2/3", 0.25], ["Te", "2d", "2/3", "1/3", 0.25], ["O", "12i", 0.0032, 0.3733, 0.145]], "relaxed_in": "r²SCAN+U (U = 1.7 eV on Mn)", "starting_structure": "a calculated one from the Alexandria database"}, "values": {"anisotropy_constant_MJ_per_m3": 0.12, "anisotropy_energy_meV_per_magnetic_atom": 0.08, "easy_axis": "[−0.04 0 1]", "hard_axis": "[120]", "direction_is_clear_of_the_known_error": false, "orbital_moments_μB": {"spins along [−0.04 0 1]": {"Mn": -0.014}, "spins along [1 0 0.01]": {"Mn": -0.014}}}, "ground_state": {"method": "r²SCAN+U", "program": "dft", "energy_above_hull_meV_per_atom": 0, "magnetic_order": "antiferromagnetic"}, "notes_on_the_results": {"notes": ["In the calculated order, spins are opposed in 2/3 of the Mn–Mn pairs at 5.05 Å and in 1/3 at 5.84 Å. The real crystal's pattern can be another.", "The easiest direction comes out as [−0.04 0 1]. Spins along [1 0 0.01] cost 0.080 meV per magnetic atom more, and along [120], the hardest, 0.102. The barrier between the first two is K = 0.115 MJ/m³. In our tests on insulators semilocal functionals have missed by as much as this K, so which direction is easiest is in some doubt. The order has less symmetry than the crystal, and this is for the domain whose spins are reversed by the shortest step along [110] and kept by that along a.", "In meV per magnetic atom, the energy along [1 0 0.01] less that along [−0.04 0 1] is made of +0.083 from spin–orbit coupling in second variation and −0.003 from the dipolar fields between the atoms (without a sample's shape). Half the change in each element's spin–orbit energy is Ca +0.000, Mn +0.060, Te +0.017, O +0.007. That splits what two elements cause together equally between them, and would add up to the first part if second order were exact.", "Orbital moments are means over a site's atoms, projected on orthogonalised (Löwdin) atomic orbitals, in second variation, and positive where parallel to the atom's spin.", "The dipolar part is summed over the spin density of the run without spin–orbit coupling. It leaves out each atom's field on itself, taking an atom to be all the points that lie nearest to it. With touching spheres as the atoms, it would be +0.000 meV per magnetic atom, in place of −0.003.", "In its projected form, r²SCAN sees the spin density only along the direction that is being tested, so a tilt of the spins away from that direction has no exchange field.", "The finest k-mesh has 192 points, with a smearing of 0.05 eV. The directions are compared by their free energies at that smearing. The PAW data and the cutoff, of 594 eV, are the defaults of the DFT code."]}, "run_times": {"this_property": ["r²SCAN single point (36 atoms, 24 k-points, spin-polarised): 13 s on 8 vCPUs (Intel Xeon).", "NumPy and SciPy, dipolar sum over the spin density: 14 s on 8 vCPUs (Intel Xeon).", "r²SCAN single point with force-theorem magnetic anisotropy, continued from the converged state, 2 runs (36 atoms, 24 k-points, spin-polarised): 2.1 min and 5.4 min (192-point k-mesh for the non-self-consistent bands) on 8 vCPUs (Intel Xeon).", "Together these used 64 vCPU-minutes."]}}